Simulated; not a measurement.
{"material": "amorphous Ti₇₆La₂₄ oxide", "family": "optical oxide films and glasses", "design": {"base": "Ti", "second": "La", "second_percent": 24, "third": null, "third_percent": 0, "fourth": null, "fourth_percent": 0}, "nominal_atomic_percent": {"La": 8.33, "O": 65.28, "Ti": 26.39}, "method": "One cell of this glass, which learned potentials quenched from the melt and DFT then relaxed. One cell's values scatter about the glass's. Springs kept the hot anions from pairing. So fast a quench leaves more disorder than a real glass has, and the composition may really crystallise or unmix. VASP then calculated the cells in r²SCAN+rVV10 at one k-point, without spin. A cell counts as relaxed if no force is over 0.15 eV/Å. A learned potential proposes how the ions follow a strain or a field, and directions in which it slides are pinned. That can leave one cell's modulus a fifth too high. The moduli are Voigt's averages, an upper bound. Neighbours are counted within 1.32 times the cation's usual distance to its three nearest anions, and their means are over the cations. The mean bond length averages each kind of bond's median. The formation energy is from the elements' crystals and molecules, whose runs had their own cutoff and k-meshes, with no correction. The electrons' responses are plain r²SCAN's. The spectrum is of independent electrons on a finer mesh, with the empty bands raised by HSE06's shift. Tauc's line is fitted where α is 30,000 to 200,000 per cm, and no gap is given where it ends well below the cells' lowest transitions. The index is at 633 nm, from ε∞ in a finite field, with that spectrum's dispersion.", "check_against_measurements": {"summary": "Against measurements on dense films and bulk glasses of oxides and oxynitrides, this method's mean error, and its root-mean-square error in a change, were: density 1% low and 5% (45 cases); Young's modulus 18% low and 21% (29 cases); index 1% high and 3% (34 cases); dielectric constant κ 3% low and 37% (76 cases); Tauc gap 13% low and 23% (31 cases, and 1 with no value). Over amorphous materials of all sorts, they were 1% high and 2% for 50 bond lengths, and 1% high and 13% for 53 coordination numbers. No formation energy or thermal conductivity was compared.", "properties": {"density": {"bar": "met", "least_change_taken_as_resolved": "12%"}, "Young's modulus": {"bar": "missed, with an error in a change of 21% (23% among films), against a bar of 11% and 64% for predicting no change", "least_change_taken_as_resolved": "26%"}, "refractive index": {"bar": "missed, with an error in a change of 4.1% among films, against a bar of 3.5% and 19% for predicting no change", "least_change_taken_as_resolved": "7%"}, "dielectric constant κ": {"bar": "missed, with an error in a change of 37% (45% among films), against a bar of 15% and 90% for predicting no change", "least_change_taken_as_resolved": "57%"}, "Tauc gap": {"bar": "missed, with an error in a change of 23%, against a bar of 9% and 39% for predicting no change", "least_change_taken_as_resolved": "26%"}, "mean bond length": {"bar": "missed, with an error in a change of 2.7% among films, against a bar of 2% and 22% for predicting no change", "least_change_taken_as_resolved": "4%"}, "mean coordination number": {"bar": "missed, with an error in a change of 13% (15% among films), against a bar of 10% and 69% for predicting no change", "least_change_taken_as_resolved": "17%"}}}, "atoms_in_the_cell": {"La": 8, "O": 64, "Ti": 26}, "density_g_per_cm3": 4.522, "youngs_modulus_gpa": 94.565, "mean_coordination": 6.029, "mean_bond_length_angstrom": 2.119, "formation_energy_ev_per_atom": -3.455, "static_dielectric_constant": 25.154, "refractive_index": 2.258, "tauc_gap_ev": 4.223, "bulk_modulus_gpa": 97.118, "shear_modulus_gpa": 35.346, "electronic_dielectric_constant": 4.841, "hse06_gap_between_levels_at_gamma_ev": 4.258, "failures": [], "structure_from_the_learned_potential": {"cubic_cell_side_angstrom": 10.746, "positions_angstrom": {"La": [[0.364, 8.238, 7.065], [4.33, 7.554, 4.645], [6.936, 8.497, 8.943], [5.892, 4.852, 9.971], [7.555, 8.23, 2.186], [7.552, 5.714, 5.884], [3.798, 8.718, 0.831], [1.099, 2.915, 0.404]], "O": [[2.01, 1.695, 9.014], [6.611, 7.954, 5.434], [8.849, 7.643, 6.736], [8.669, 4.42, 10.303], [5.334, 3.474, 3.262], [9.968, 10.27, 1.605], [2.865, 10.032, 2.759], [4.609, 4.851, 1.304], [0.121, 2.022, 7.251], [1.85, 10.202, 0.206], [3.598, 1.654, 4.05], [1.143, 1.327, 2.392], [7.51, 6.099, 8.567], [8.358, 8.746, 0.021], [1.682, 10.326, 7.579], [2.861, 8.144, 6.726], [6.081, 2.776, 0.641], [7.937, 9.97, 3.903], [5.34, 4.23, 5.81], [7.057, 5.949, 1.078], [7.687, 0.506, 1.333], [1.91, 5.449, 0.406], [4.737, 0.837, 1.568], [0.669, 3.53, 4.525], [3.702, 1.059, 7.26], [4.854, 6.356, 7.07], [0.874, 8.455, 2.358], [4.969, 7.096, 9.773], [9.267, 4.385, 7.399], [2.29, 7.8, 9.521], [2.8, 5.668, 8.338], [5.473, 1.225, 9.224], [6.306, 1.178, 3.794], [8.587, 1.456, 6.853], [10.289, 9.681, 9.18], [1.262, 1.046, 5.238], [4.557, 3.702, 8.309], [6.203, 6.224, 3.708], [0.689, 5.548, 6.713], [7.23, 9.938, 7.041], [10.173, 3.819, 1.989], [7.764, 3.474, 4.978], [1.202, 5.725, 3.0], [10.52, 1.139, 10.308], [0.841, 7.295, 4.884], [3.01, 5.412, 5.16], [9.39, 1.666, 4.074], [9.078, 7.881, 4.001], [0.493, 4.313, 9.19], [9.887, 10.015, 5.888], [7.73, 0.35, 9.53], [2.28, 3.385, 6.838], [9.571, 6.602, 1.716], [9.662, 5.324, 4.476], [7.88, 4.137, 2.624], [3.521, 2.734, 10.712], [6.038, 1.757, 6.503], [5.322, 9.148, 2.848], [5.784, 9.659, 0.075], [2.642, 3.507, 2.394], [3.574, 6.975, 2.428], [4.242, 9.923, 5.236], [4.633, 9.176, 8.2], [10.482, 6.756, 9.092]], "Ti": [[0.401, 3.896, 7.449], [6.131, 2.715, 4.968], [8.844, 5.02, 1.293], [3.905, 4.731, 6.757], [3.565, 9.895, 6.943], [8.114, 8.88, 5.579], [9.486, 3.704, 3.78], [1.927, 2.227, 3.741], [0.966, 0.064, 9.405], [9.144, 10.397, 10.632], [1.946, 1.544, 6.896], [10.008, 1.019, 5.778], [7.947, 0.777, 3.16], [2.759, 5.416, 2.025], [1.474, 6.147, 9.522], [7.131, 0.878, 7.662], [9.178, 5.429, 8.869], [6.175, 0.693, 0.194], [1.185, 5.43, 4.923], [6.151, 4.97, 2.496], [3.806, 7.347, 8.322], [1.024, 10.218, 1.885], [4.545, 2.731, 1.64], [10.621, 7.243, 3.236], [3.917, 2.149, 8.975], [4.409, 10.683, 3.443]]}}, "structure_relaxed_by_dft": {"cubic_cell_side_angstrom": 10.746, "positions_angstrom": {"La": [[0.377, 8.234, 7.107], [4.353, 7.56, 4.652], [6.918, 8.496, 8.929], [5.831, 4.888, 9.967], [7.565, 8.265, 2.158], [7.516, 5.704, 5.903], [3.807, 8.708, 0.827], [1.101, 2.916, 0.406]], "O": [[2.026, 1.677, 9.012], [6.618, 7.956, 5.454], [8.864, 7.611, 6.721], [8.712, 4.428, 10.298], [5.35, 3.452, 3.226], [9.988, 10.222, 1.561], [2.886, 10.07, 2.717], [4.602, 4.864, 1.312], [0.131, 2.01, 7.257], [1.861, 10.18, 0.196], [3.589, 1.657, 4.08], [1.136, 1.333, 2.373], [7.473, 6.099, 8.557], [8.363, 8.751, 10.724], [1.694, 10.323, 7.574], [2.874, 8.131, 6.72], [6.096, 2.784, 0.597], [7.948, 9.982, 3.902], [5.307, 4.215, 5.788], [7.058, 5.959, 1.079], [7.703, 0.492, 1.36], [1.898, 5.478, 0.419], [4.759, 0.863, 1.577], [0.663, 3.535, 4.542], [3.703, 1.058, 7.236], [4.862, 6.346, 7.069], [0.9, 8.48, 2.431], [4.95, 7.13, 9.778], [9.259, 4.394, 7.391], [2.252, 7.802, 9.451], [2.852, 5.637, 8.379], [5.414, 1.163, 9.249], [6.26, 1.145, 3.826], [8.598, 1.471, 6.85], [10.288, 9.7, 9.152], [1.248, 1.051, 5.227], [4.608, 3.678, 8.285], [6.201, 6.21, 3.724], [0.732, 5.552, 6.758], [7.269, 9.943, 7.044], [10.177, 3.836, 1.996], [7.721, 3.444, 4.952], [1.202, 5.741, 3.02], [10.541, 1.139, 10.306], [0.791, 7.282, 4.92], [2.996, 5.425, 5.181], [9.389, 1.659, 4.07], [9.06, 7.885, 3.994], [0.533, 4.295, 9.177], [9.891, 10.012, 5.912], [7.728, 0.399, 9.547], [2.294, 3.38, 6.851], [9.581, 6.61, 1.731], [9.639, 5.31, 4.504], [7.882, 4.121, 2.604], [3.524, 2.766, 10.69], [6.047, 1.758, 6.537], [5.328, 9.158, 2.852], [5.806, 9.652, 0.105], [2.641, 3.507, 2.398], [3.566, 6.985, 2.429], [4.225, 9.926, 5.225], [4.629, 9.18, 8.193], [10.471, 6.745, 9.109]], "Ti": [[0.371, 3.888, 7.445], [6.08, 2.704, 4.984], [8.851, 5.032, 1.288], [3.892, 4.737, 6.771], [3.56, 9.9, 6.936], [8.143, 8.86, 5.577], [9.463, 3.701, 3.778], [1.927, 2.231, 3.737], [0.98, 0.064, 9.403], [9.17, 10.394, 10.616], [1.95, 1.544, 6.881], [10.017, 1.015, 5.774], [7.912, 0.796, 3.181], [2.746, 5.423, 2.041], [1.472, 6.123, 9.512], [7.156, 0.877, 7.669], [9.151, 5.454, 8.862], [6.197, 0.691, 0.183], [1.168, 5.429, 4.95], [6.156, 4.973, 2.493], [3.789, 7.354, 8.309], [1.044, 10.223, 1.884], [4.56, 2.736, 1.601], [10.623, 7.254, 3.251], [3.916, 2.141, 8.952], [4.428, 10.691, 3.444]]}}, "run_times": ["melt and quench on the learned potential PET-MAD-S 1.6 (with VASP's single points, to correct its pressure), 6 runs (98 atoms): 7,545 to 11,417 s each on 4 vCPUs (AMD EPYC).", "r²SCAN+rVV10 relaxation in VASP, 6 runs (98 atoms): 342 to 1,511 s each on 16 vCPUs (AMD EPYC, Intel Xeon).", "r²SCAN response to a field in VASP, 4 runs (98 atoms): 1,563 to 3,011 s each on 16 vCPUs (AMD EPYC, Intel Xeon).", "r²SCAN+rVV10 force constants in VASP, 4 runs (98 atoms): 819 to 1,510 s each on 16 vCPUs (AMD EPYC, Intel Xeon).", "r²SCAN+rVV10 elastic constants in VASP, 5 runs (98 atoms): 1,342 to 3,623 s each on 16 vCPUs (AMD EPYC, Intel Xeon).", "HSE06 levels in VASP, 4 runs (98 atoms): 226 to 562 s each on 16 vCPUs (AMD EPYC, Intel Xeon).", "r²SCAN optical spectrum in VASP, 4 runs (98 atoms): 902 to 1,670 s each on 16 vCPUs (AMD EPYC).", "r²SCAN+rVV10 elastic constants in VASP, with no result: 3,242 s on 16 vCPUs (AMD EPYC)."]}